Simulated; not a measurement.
{"material": "Os(0001) on NbO(110) (niobium monoxide structure)", "family": "metal films on metallic oxides", "design": {"metal": "Os(0001)", "substrate": "NbO(110)"}, "interface": "Os(0001) on NbO(110) (niobium monoxide structure)", "metal_structure": "hcp", "model": "A clean film on a clean face, at 0 K. It is strained to a common cell with at least six of its atoms to a layer, and never to a smaller one or a multiple of that, even where the two lattices match, so it usually meets the face at many different sites. The work of adhesion is the work to part them, or twice the metal's surface energy if that is less. The contact angle follows from it by the Young–Dupré equation.", "method": "r²SCAN+rVV10 with PAW at 450 eV, in the DFT code. The learned potential PET-MAD searched for the face's reconstruction and the film's placing, and DFT relaxed the lowest that it found, with the ceramic's lower half held and the film's outer layers rigid. There is no dipole correction. Each material's crystal and surface energy, and an insulator's band edges, were calculated once beforehand, and aren't among this design's timed runs.", "check_against_measurements": {"summary": "No measurement of wetting was found for these crystals, so the values are unchecked. On insulating oxides and halides, the same method's changes were 0.73 J/m² off, against 0.84 for predicting none.", "properties": {}}, "caution": "Some of these results are doubtful; see the notes after them.", "work_of_adhesion_J_per_m2": 3.94, "work_to_part_J_per_m2": 3.94, "work_to_part_before_sides_relax_J_per_m2": 4.4, "work_to_part_by_PET_MAD_J_per_m2": 3.36, "given_back_as_sides_relax_J_per_m2": {"film": 0.27, "ceramic": 0.19}, "contact_angle_degrees": 85, "metal_surface_energy_J_per_m2": 3.64, "ceramic_surface_energy_mean_of_both_faces_J_per_m2": 2.82, "first_layer_above_highest_ceramic_atom_angstrom": 1.96, "first_layer_to_nearest_ceramic_atom": {"Os–Nb": {"least_angstrom": 2.48, "mean_angstrom": 2.86, "film_atoms": 15, "film_atoms_near_the_least": 9, "near_means_within_angstrom": 0.35}, "Os–O": {"least_angstrom": 2.09, "mean_angstrom": 2.92, "film_atoms": 15, "film_atoms_near_the_least": 4, "near_means_within_angstrom": 0.35}}, "in_the_top_angstrom_of_a_cell_of_the_bare_face": "1 Nb and 1 O", "area_angstrom2": 100.2, "film_principal_strains": [0.0276, 0.0068], "angle_as_laid_between_film_shortest_in_plane_bond_and_face_shortest_repeat_degrees": 25.2, "k_mesh": [4, 2, 1], "crystals": ["NbO is indexed in Pm-3m, with a = 4.208 Å, as DFT relaxed it. It started from the Crystallography Open Database's entry 1010410, which PET-MAD relaxed first."], "structure_relaxed_by_PET_MAD": {"cell_angstrom": [[-5.952, 4.208, 0.0], [-5.952, -12.625, 0.0], [0.0, 0.0, 26.832]], "elements": ["Nb", "Nb", "Nb", "Nb", "Nb", "Nb", "Nb", "Nb", "O", "O", "O", "O", "O", "O", "O", "O", "Nb", "Nb", "Nb", "Nb", "O", "O", "O", "O", "Nb", "Nb", "Nb", "Nb", "Nb", "Nb", "Nb", "Nb", "O", "O", "O", "O", "O", "O", "O", "O", "Nb", "Nb", "Nb", "Nb", "O", "O", "O", "O", "Nb", "Nb", "Nb", "Nb", "Nb", "Nb", "Nb", "Nb", "O", "O", "O", "O", "O", "O", "O", "O", "Nb", "Nb", "Nb", "Nb", "O", "O", "O", "O", "Os", "Os", "Os", "Os", "Os", "Os", "Os", "Os", "Os", "Os", "Os", "Os", "Os", "Os", "Os", "Os", "Os", "Os", "Os", "Os", "Os", "Os", "Os", "Os", "Os", "Os", "Os", "Os", "Os", "Os", "Os", "Os", "Os", "Os", "Os", "Os", "Os", "Os", "Os", "Os", "Os", "Os", "Os", "Os", "Os", "Os", "Os", "Os", "Os", "Os", "Os", "Os", "Os", "Os", "Os", "Os", "Os", "Os", "Os", "Os"], "positions_angstrom": [[-10.428, -6.314, 5.609], [-4.476, -6.314, 5.609], [-4.476, 2.104, 5.609], [-4.476, -2.105, 5.609], [-7.428, -6.312, 5.612], [-7.428, -2.103, 5.612], [-7.428, -10.52, 5.612], [-1.476, -2.103, 5.612], [-7.453, -8.418, 5.503], [-7.453, -4.209, 5.503], [-1.502, -0.0, 5.503], [-7.453, -0.0, 5.503], [-10.401, -8.418, 5.5], [-4.45, -8.418, 5.5], [-4.45, -0.001, 5.5], [-4.45, -4.209, 5.5], [-8.928, -8.418, 6.93], [-8.928, -4.21, 6.93], [-2.976, -0.001, 6.93], [-2.976, -4.21, 6.93], [-5.951, -6.314, 7.029], [-5.951, -2.105, 7.029], [-5.951, -10.522, 7.029], [-5.951, 2.103, 7.029], [-7.44, -6.313, 8.488], [-7.44, -2.104, 8.488], [-7.44, -10.521, 8.488], [-1.488, -2.104, 8.488], [-10.416, -6.313, 8.488], [-4.464, -6.313, 8.488], [-4.464, 2.104, 8.488], [-4.464, -2.104, 8.488], [-10.416, -8.417, 8.488], [-4.464, -8.417, 8.488], [-4.464, -0.0, 8.488], [-4.464, -4.208, 8.488], [-7.44, -8.417, 8.488], [-7.44, -4.208, 8.488], [-1.488, -0.0, 8.488], [-7.44, 0.0, 8.488], [-5.94, -8.45, 10.0], [-5.958, -4.222, 9.983], [0.012, -0.007, 9.998], [-5.959, 0.029, 9.994], [-8.914, -6.308, 9.964], [-2.987, -6.308, 9.952], [-2.972, 2.098, 10.015], [-3.009, -2.107, 9.959], [-10.373, -6.308, 11.534], [-4.442, -6.303, 11.549], [-4.469, 2.136, 11.612], [-4.477, -2.094, 11.576], [-7.43, -6.31, 11.536], [-7.491, -2.096, 11.527], [-7.425, -10.547, 11.613], [-1.52, -2.105, 11.481], [-7.373, -8.429, 11.464], [-7.402, -4.214, 11.453], [-1.51, 0.002, 11.398], [-7.452, 0.009, 11.442], [-10.369, -8.417, 11.413], [-4.468, -8.421, 11.456], [-4.547, 0.022, 11.493], [-4.528, -4.192, 11.468], [-8.864, -8.404, 12.93], [-8.901, -4.121, 12.954], [-2.992, -0.093, 12.896], [-3.009, -4.185, 12.929], [-5.932, -6.428, 12.814], [-6.017, -2.009, 12.807], [-5.859, -10.824, 12.817], [-6.054, 2.344, 12.799], [-16.241, -17.353, 14.963], [-18.92, -17.594, 14.905], [-14.928, -14.758, 14.63], [-17.728, -15.051, 14.891], [-20.457, -15.176, 14.82], [-13.588, -12.262, 14.993], [-16.566, -12.577, 14.968], [-19.204, -12.823, 14.973], [-12.498, -9.804, 14.834], [-15.381, -10.157, 14.778], [-18.079, -10.33, 14.89], [-11.386, -7.151, 14.849], [-14.073, -7.386, 14.944], [-16.861, -7.796, 14.938], [-15.801, -5.374, 14.911], [-14.801, -16.369, 16.997], [-17.599, -16.634, 17.052], [-13.609, -13.908, 17.008], [-16.365, -14.18, 16.994], [-19.146, -14.441, 17.038], [-12.377, -11.289, 17.076], [-15.181, -11.628, 17.038], [-17.962, -11.856, 17.083], [-11.248, -8.796, 16.971], [-13.998, -9.118, 16.96], [-16.762, -9.396, 16.982], [-15.985, -18.949, 17.016], [-12.768, -6.556, 17.062], [-15.579, -6.87, 17.064], [-20.36, -16.935, 16.974], [-16.107, -17.321, 19.177], [-18.884, -17.602, 19.177], [-14.916, -14.796, 19.177], [-17.694, -15.076, 19.177], [-20.471, -15.357, 19.177], [-13.726, -12.271, 19.177], [-16.504, -12.551, 19.177], [-19.281, -12.832, 19.177], [-12.536, -9.746, 19.177], [-15.313, -10.026, 19.177], [-18.091, -10.307, 19.177], [-11.345, -7.22, 19.177], [-14.123, -7.501, 19.177], [-16.9, -7.782, 19.177], [-15.71, -5.257, 19.177], [-14.784, -16.386, 21.332], [-17.562, -16.666, 21.332], [-13.594, -13.861, 21.332], [-16.371, -14.141, 21.332], [-19.149, -14.422, 21.332], [-12.403, -11.336, 21.332], [-15.181, -11.616, 21.332], [-17.958, -11.897, 21.332], [-11.213, -8.81, 21.332], [-13.99, -9.091, 21.332], [-16.768, -9.372, 21.332], [-15.974, -18.911, 21.332], [-12.8, -6.566, 21.332], [-15.578, -6.846, 21.332], [-20.339, -16.947, 21.332]]}, "structure_relaxed_by_DFT": {"cell_angstrom": [[-5.952, 4.208, 0.0], [-5.952, -12.625, 0.0], [0.0, 0.0, 26.832]], "elements": ["Nb", "Nb", "Nb", "Nb", "Nb", "Nb", "Nb", "Nb", "O", "O", "O", "O", "O", "O", "O", "O", "Nb", "Nb", "Nb", "Nb", "O", "O", "O", "O", "Nb", "Nb", "Nb", "Nb", "Nb", "Nb", "Nb", "Nb", "O", "O", "O", "O", "O", "O", "O", "O", "Nb", "Nb", "Nb", "Nb", "O", "O", "O", "O", "Nb", "Nb", "Nb", "Nb", "Nb", "Nb", "Nb", "Nb", "O", "O", "O", "O", "O", "O", "O", "O", "Nb", "Nb", "Nb", "Nb", "O", "O", "O", "O", "Os", "Os", "Os", "Os", "Os", "Os", "Os", "Os", "Os", "Os", "Os", "Os", "Os", "Os", "Os", "Os", "Os", "Os", "Os", "Os", "Os", "Os", "Os", "Os", "Os", "Os", "Os", "Os", "Os", "Os", "Os", "Os", "Os", "Os", "Os", "Os", "Os", "Os", "Os", "Os", "Os", "Os", "Os", "Os", "Os", "Os", "Os", "Os", "Os", "Os", "Os", "Os", "Os", "Os", "Os", "Os", "Os", "Os", "Os", "Os"], "positions_angstrom": [[-10.428, -6.314, 5.609], [-4.476, -6.314, 5.609], [-4.476, 2.104, 5.609], [-4.476, -2.105, 5.609], [-7.428, -6.312, 5.612], [-7.428, -2.103, 5.612], [-7.428, -10.52, 5.612], [-1.476, -2.103, 5.612], [-7.453, -8.418, 5.503], [-7.453, -4.209, 5.503], [-1.502, -0.0, 5.503], [-7.453, -0.0, 5.503], [-10.401, -8.418, 5.5], [-4.45, -8.418, 5.5], [-4.45, -0.001, 5.5], [-4.45, -4.209, 5.5], [-8.928, -8.418, 6.93], [-8.928, -4.21, 6.93], [-2.976, -0.001, 6.93], [-2.976, -4.21, 6.93], [-5.951, -6.314, 7.029], [-5.951, -2.105, 7.029], [-5.951, -10.522, 7.029], [-5.951, 2.103, 7.029], [-7.44, -6.313, 8.488], [-7.44, -2.104, 8.488], [-7.44, -10.521, 8.488], [-1.488, -2.104, 8.488], [-10.416, -6.313, 8.488], [-4.464, -6.313, 8.488], [-4.464, 2.104, 8.488], [-4.464, -2.104, 8.488], [-10.416, -8.417, 8.488], [-4.464, -8.417, 8.488], [-4.464, 0.0, 8.488], [-4.464, -4.208, 8.488], [-7.44, -8.417, 8.488], [-7.44, -4.208, 8.488], [-1.488, 0.0, 8.488], [-7.44, 0.0, 8.488], [-5.943, -8.441, 9.984], [-5.959, -4.206, 9.968], [0.014, -0.003, 9.989], [-5.961, 0.016, 9.976], [-8.906, -6.322, 9.944], [-2.983, -6.31, 9.936], [-2.974, 2.098, 10.026], [-3.003, -2.094, 9.938], [-10.362, -6.303, 11.496], [-4.436, -6.312, 11.518], [-4.466, 2.115, 11.672], [-4.51, -2.107, 11.528], [-7.406, -6.302, 11.517], [-7.485, -2.09, 11.504], [-7.418, -10.541, 11.661], [-1.518, -2.117, 11.45], [-7.382, -8.43, 11.434], [-7.399, -4.202, 11.421], [-1.518, 0.002, 11.375], [-7.456, 0.01, 11.407], [-10.357, -8.424, 11.386], [-4.456, -8.422, 11.412], [-4.517, 0.011, 11.436], [-4.51, -4.206, 11.406], [-8.868, -8.388, 12.884], [-8.903, -4.17, 12.901], [-2.992, -0.099, 12.844], [-3.018, -4.163, 12.881], [-5.917, -6.43, 12.796], [-6.018, -2.009, 12.791], [-5.819, -10.847, 12.81], [-6.08, 2.388, 12.792], [-16.201, -17.34, 14.937], [-18.896, -17.589, 14.883], [-14.923, -14.754, 14.61], [-17.702, -15.034, 14.882], [-20.443, -15.177, 14.803], [-13.593, -12.255, 14.946], [-16.549, -12.572, 14.939], [-19.19, -12.818, 14.934], [-12.481, -9.801, 14.836], [-15.376, -10.135, 14.768], [-18.056, -10.317, 14.878], [-11.373, -7.133, 14.847], [-14.076, -7.364, 14.895], [-16.843, -7.765, 14.897], [-15.784, -5.346, 14.887], [-14.78, -16.377, 16.98], [-17.571, -16.63, 17.011], [-13.596, -13.881, 16.973], [-16.34, -14.16, 16.971], [-19.145, -14.419, 16.997], [-12.385, -11.309, 17.032], [-15.161, -11.627, 17.007], [-17.951, -11.857, 17.038], [-11.218, -8.788, 16.953], [-13.984, -9.106, 16.934], [-16.744, -9.373, 16.958], [-15.955, -18.929, 16.986], [-12.777, -6.55, 17.016], [-15.553, -6.861, 17.016], [-20.335, -16.946, 16.959], [-16.091, -17.317, 19.1], [-18.868, -17.597, 19.1], [-14.901, -14.792, 19.1], [-17.678, -15.072, 19.1], [-20.456, -15.353, 19.1], [-13.71, -12.267, 19.1], [-16.488, -12.547, 19.1], [-19.265, -12.828, 19.1], [-12.52, -9.742, 19.1], [-15.297, -10.022, 19.1], [-18.075, -10.303, 19.1], [-11.33, -7.216, 19.1], [-14.107, -7.497, 19.1], [-16.884, -7.778, 19.1], [-15.694, -5.252, 19.1], [-14.768, -16.382, 21.256], [-17.546, -16.662, 21.256], [-13.578, -13.856, 21.256], [-16.355, -14.137, 21.256], [-19.133, -14.418, 21.256], [-12.388, -11.331, 21.256], [-15.165, -11.612, 21.256], [-17.942, -11.892, 21.256], [-11.197, -8.806, 21.256], [-13.975, -9.087, 21.256], [-16.752, -9.367, 21.256], [-15.959, -18.907, 21.256], [-12.784, -6.562, 21.256], [-15.562, -6.842, 21.256], [-20.323, -16.943, 21.256]]}, "notes_on_the_results": {"known_limit": "There is no Hubbard U, and no spin unless the metal is a magnet, so the oxide's metal ions at the cut face may be poorly described. "}, "run_times": ["search of a film's placings with PET-MAD (132 atoms): 77 s on 16 vCPUs (AMD EPYC).", "r²SCAN+rVV10 relaxation of a slab, 5 runs (60 to 132 atoms): 71 to 989 s each on 16 vCPUs (AMD EPYC, Intel Xeon)."]}